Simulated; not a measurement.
{"material": "amorphous Si₅₂B₃₄Mg₁₄ oxide", "nominal_atomic_percent": {"B": 12.64, "Mg": 5.2, "O": 62.83, "Si": 19.33}, "how_its_cells_were_made": "The learned potential PET-MAD-S 1.6 cooled 6 melts of about 98 atoms (starting temperature 4000 to 4400 K) at 110 to 120 K/ps, with its pressure corrected to DFT's, to 45% of their starting temperature, and then to 300 K in a few ps. VASP, in r²SCAN+rVV10 without spin, then relaxed each glass's atoms and volume at 0 K. Springs kept the hot anions from pairing. So fast a quench leaves more disorder than a real glass has, and the composition may really crystallise or unmix.", "cell": "Number 3 of 6. One cell's values scatter about the glass's.", "atoms_in_the_cell": {"B": 14, "Mg": 5, "O": 64, "Si": 19}, "structure": {"method": "A learned potential's quench, last relaxed in r²SCAN+rVV10 by our DFT code.", "cubic_cell_side_angstrom": 11.105, "positions_angstrom": {"B": [[7.16, 3.46, 2.18], [0.04, 9.94, 1.12], [3.87, 7.34, 7.91], [9.75, 3.74, 11.0], [2.83, 2.19, 2.24], [0.36, 2.41, 1.3], [4.77, 6.63, 0.46], [6.8, 10.05, 4.73], [6.18, 6.71, 7.37], [10.07, 3.16, 7.5], [6.37, 8.32, 0.77], [5.13, 2.09, 1.56], [1.19, 5.03, 3.11], [4.41, 11.1, 9.5]], "Mg": [[3.1, 4.73, 1.35], [6.42, 10.89, 2.35], [5.36, 0.83, 6.01], [8.42, 10.57, 0.33], [0.52, 5.22, 0.01]], "O": [[9.73, 5.03, 10.78], [10.65, 7.35, 3.62], [4.69, 8.52, 3.16], [2.41, 4.81, 3.75], [5.3, 2.84, 6.91], [5.56, 10.37, 9.43], [7.11, 9.22, 3.64], [6.3, 6.68, 4.29], [8.76, 2.79, 10.83], [6.79, 9.57, 0.73], [10.44, 2.61, 6.31], [6.71, 4.68, 2.63], [9.39, 8.66, 6.37], [4.78, 5.4, 10.96], [2.52, 2.88, 5.56], [6.35, 2.72, 1.4], [7.9, 0.6, 9.75], [7.43, 7.18, 7.18], [9.42, 1.28, 4.28], [4.99, 0.79, 1.54], [2.34, 4.88, 10.56], [9.08, 2.58, 8.25], [5.41, 7.71, 11.06], [3.96, 2.91, 1.77], [3.26, 10.59, 10.01], [6.73, 7.44, 1.82], [3.12, 9.04, 1.06], [6.31, 0.14, 4.42], [8.69, 5.68, 4.15], [6.9, 9.51, 5.97], [0.47, 9.24, 7.73], [6.59, 0.7, 7.48], [4.2, 4.89, 5.6], [0.05, 4.81, 3.84], [6.72, 4.23, 5.19], [4.35, 1.27, 8.98], [10.46, 6.14, 6.02], [8.23, 0.48, 2.0], [3.62, 6.31, 8.76], [7.81, 9.52, 8.38], [10.23, 11.08, 6.42], [2.11, 7.94, 3.28], [2.84, 8.17, 7.59], [0.55, 9.21, 5.09], [1.72, 2.51, 1.52], [0.91, 1.01, 4.9], [3.89, 6.65, 1.57], [6.0, 5.35, 7.45], [8.4, 3.05, 2.61], [6.61, 2.85, 9.27], [0.28, 9.65, 2.47], [11.03, 3.23, 0.3], [1.12, 10.54, 0.43], [10.63, 1.66, 2.04], [10.02, 9.67, 0.5], [1.74, 5.21, 6.4], [2.91, 1.47, 3.36], [1.71, 8.46, 9.98], [5.12, 7.58, 7.41], [10.72, 4.31, 7.91], [4.17, 3.76, 8.99], [0.69, 6.67, 8.3], [3.51, 0.47, 5.72], [1.25, 5.36, 1.82]], "Si": [[5.18, 2.58, 8.56], [10.53, 1.24, 5.45], [6.93, 10.84, 8.67], [7.9, 8.72, 6.97], [10.74, 9.55, 6.38], [0.61, 8.57, 3.6], [5.54, 4.34, 6.29], [2.31, 9.68, 10.9], [9.14, 1.58, 2.7], [0.34, 5.55, 7.15], [1.42, 8.13, 8.41], [6.21, 7.91, 3.26], [8.09, 2.24, 9.48], [2.49, 1.36, 4.94], [2.67, 4.43, 5.34], [10.22, 6.02, 4.42], [7.15, 5.3, 4.06], [3.69, 5.06, 9.74], [3.38, 8.09, 2.3]]}}, "density": {"method": "The volume that VASP's r²SCAN+rVV10 gave after the learned potential's quench.", "known_error": "It was 4% from the measured density (root mean square) in 45 oxide glasses and dense films.", "g_per_cm3": 2.22}, "thermal_conductivity": {"method": "Calculated by the harmonic theory of Allen and Feldman, in r²SCAN+rVV10 without spin, by our plane-wave PAW DFT code. That relaxed the cell's atoms again at its volume, to 0.003 eV/Å, and found its force constants by perturbation theory, at 500 eV and Γ. They were interpolated to 4×4×4 wavevectors, with the long-ranged forces of the Born charges. A mode's diffusivity sums its couplings to the others by the heat flux, and we gave that sum's delta function a Gaussian's standard deviation of 1.6 meV, which is four spacings of the lower half of the modes. The modes have Bose–Einstein statistics, and the structure is frozen at every temperature. Anharmonicity, the long free paths of sound waves, any electrons' heat and a film's interfaces are left out.", "known_error": "It usually reads low, and it failed its check on films. For about 55 bulk oxide glasses at room temperature, it gave a median 0.8 of the measured value, and 0.65 to 1.1 for eight in ten. About a quarter of those were measured as diffusivities, which we multiplied by our own heat capacities. For 19 oxide and nitride films the median was 0.8 too, but that range was 0.5 to 1.6, and it predicted the changes between one laboratory's films no better than assuming none. In–Zn and In–Ga–Zn oxides read 0.45 to 0.75, and no oxide of Hf or Zr could be checked. Other temperatures are nearly unchecked, and the cold values can be much lower still, as Si₃N₄'s was at 100 K.", "at_300_k_w_per_m_k": 0.805, "along_x_y_and_z_at_300_k_w_per_m_k": [1.03, 0.687, 0.7], "by_temperature_w_per_m_k": {"100 K": 0.406, "150 K": 0.56, "200 K": 0.668, "250 K": 0.746, "300 K": 0.805, "400 K": 0.886, "500 K": 0.938, "600 K": 0.973}}, "dielectric_response": {"method": "Perturbation theory in r²SCAN+rVV10 by our DFT code, on a shifted 2×2×2 mesh, with the ions' part from the harmonic modes at Γ. One soft mode can dominate that part in a cell.", "known_error": "These weren't themselves checked against measurements. In 356 oxide cells both constants were a median 2% above those of a method in VASP, whose static constant erred by about 25% against measured oxides. That one was 1.6 to 1.8 times too high for five of nine films with much La or Zr, and only 0.4 to 0.6 of the four highest measured constants, those of Nb₂O₅, SrTa₂O₆, LaLuO₃ and a bismuth borate.", "electronic_dielectric_constant": 2.23, "static_dielectric_constant": 4.45, "mean_born_charges_e": {"B": 2.16, "Mg": 1.99, "O": -1.6, "Si": 3.26}}, "run_times": ["r²SCAN+rVV10 relaxation, perturbation theory with a field and Allen–Feldman sums in our DFT code (102 atoms): 427 s on 16 vCPUs (AMD EPYC)."]}